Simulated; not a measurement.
{"material": "amorphous Y₀.₈Si₀.₂O₁.₆ on 4H-SiC", "family": "amorphous insulators on GaN and silicon carbide", "design": {"channel": "4H-SiC", "host": "Y", "guest": "Si", "share": 0.2, "nitrogen": 0}, "what": "one periodic stack of amorphous Y₀.₈Si₀.₂O₁.₆ and 4H-SiC(0001), with two interfaces", "formula": "Y28C120H24O68Si127", "method": "Quenched from the melt with the learned potential PET-MAD, and partly relaxed in r²SCAN with the channel's inner planes held. The barriers use this stack's line-up, HSE06 edges for the channel, and dielectric-dependent PBE0 edges for the vibrating glass. The channel is two mirrored halves, whose backs are capped with hydrogen and face each other across a gap.", "check_against_measurements": {"summary": "Barriers for holes were compared with 18 photoemission values from three groups, mostly of simple oxides on GaN. A change of insulator within one group's values was 0.63 eV off, against 1.03 eV for predicting no change, but among the metal oxides alone it was hardly better than predicting no change. Barriers for electrons failed the same check (1.6 eV off, no better than no change), and oxynitrides, the interface's own dipole and the other properties are unchecked.", "properties": {"barrier for holes": {"bar": "missed, with an error in a change of 0.63 eV, where 0.5 was allowed and predicting no change gives 1.03", "least_change_taken_as_resolved": "0.65 eV"}}, "failed": {"barrier for electrons": "an error in a change of 1.63 eV, against a bar of 0.50 and 1.60 for predicting no change"}}, "known_limit": "Against 12 measured cases on GaN and SiC, ten of this method's conduction edges were within about 0.8 eV, as often high as low. MgO's was about 3 eV too low, and that of an oxide of Al and Ti 1.5 eV too high. So a change in the barrier for electrons between insulators was no better than predicting none.", "caveats": ["By our own rule, a cell is partly crystallised if its cations' strongest Bragg peak is over half a perfect crystal's. Glassy ones have 0.15 to 0.4 of it, and some lie between.", "The hybrid's gaps of these glasses can miss those of real films by about 2 eV either way. Silica's is 9.9 eV against a measured 8.9 (Afanas'ev and Stesmans, 2000), and MgO's barriers on GaN are 2.3 eV for holes and 0.1 for electrons, against a measured 1.2 and 2.8 (Supardan and colleagues, 2019)."], "quench_ps": 13.8, "partly_crystallised": false, "strongest_bragg_peak_of_the_cations": 0.269, "barriers_ev": {"electrons": 0.344, "holes": 2.788}, "r2scan_gap_at_one_k_point_ev": 2.328, "largest_force_left_ev_angstrom": 0.11, "structure_from_learned_potential": {"lattice_angstrom": [[9.228, 5.328, 0.0], [-9.228, 5.328, 0.0], [0.0, 0.0, 44.586]], "sites_fractional": [["Si", 0.9947, 0.4992, 0.6147], ["Si", 0.1724, 0.8307, 0.6137], ["Si", 0.9971, 0.0032, 0.6131], ["Si", 0.1629, 0.3314, 0.6167], ["Si", 0.3302, 0.665, 0.6151], ["Si", 0.3286, 0.1621, 0.6162], ["Si", 0.5007, 0.5004, 0.6168], ["Si", 0.668, 0.8364, 0.6158], ["Si", 0.4992, 0.0004, 0.6155], ["Si", 0.6652, 0.3392, 0.6136], ["Si", 0.8408, 0.6751, 0.6151], ["Si", 0.8314, 0.1672, 0.6139], ["C", 0.1647, 0.6624, 0.5999], ["C", 0.3345, 0.0011, 0.6005], ["C", 0.166, 0.1687, 0.601], ["C", 0.3326, 0.4979, 0.6024], ["C", 0.4988, 0.8326, 0.6014], ["C", 0.4951, 0.3327, 0.6016], ["C", 0.6676, 0.6675, 0.6021], ["C", 0.8306, 0.0009, 0.5998], ["C", 0.6659, 0.1701, 0.6009], ["C", 0.8322, 0.5044, 0.6003], ["C", 0.005, 0.8382, 0.6005], ["C", 0.9994, 0.3334, 0.6011], ["Si", 0.1665, 0.6658, 0.558], ["Si", 0.3337, 0.0005, 0.5584], ["Si", 0.1669, 0.1674, 0.5585], ["Si", 0.3332, 0.4993, 0.559], ["Si", 0.4996, 0.8331, 0.5588], ["Si", 0.4986, 0.3332, 0.5587], ["Si", 0.6664, 0.6664, 0.5589], ["Si", 0.8324, 0.9999, 0.5579], ["Si", 0.6664, 0.1672, 0.5584], ["Si", 0.8332, 0.501, 0.5581], ["Si", 0.0009, 0.8341, 0.5582], ["Si", 0.0003, 0.3334, 0.5585], ["C", 0.1667, 0.5, 0.5442], ["C", 0.3333, 0.8333, 0.5442], ["C", 0.1667, 1.0, 0.5442], ["C", 0.3333, 0.3333, 0.5442], ["C", 0.5, 0.6667, 0.5442], ["C", 0.5, 0.1667, 0.5442], ["C", 0.6667, 0.5, 0.5442], ["C", 0.8333, 0.8333, 0.5442], ["C", 0.6667, 1.0, 0.5442], ["C", 0.8333, 0.3333, 0.5442], ["C", 0.0, 0.6667, 0.5442], ["C", 0.0, 0.1667, 0.5442], ["Si", 0.1667, 0.5, 0.5017], ["Si", 0.3333, 0.8333, 0.5017], ["Si", 0.1667, 1.0, 0.5017], ["Si", 0.3333, 0.3333, 0.5017], ["Si", 0.5, 0.6667, 0.5017], ["Si", 0.5, 0.1667, 0.5017], ["Si", 0.6667, 0.5, 0.5017], ["Si", 0.8333, 0.8333, 0.5017], ["Si", 0.6667, 1.0, 0.5017], ["Si", 0.8333, 0.3333, 0.5017], ["Si", 0.0, 0.6667, 0.5017], ["Si", 0.0, 0.1667, 0.5017], ["C", 0.1667, 0.6667, 0.4876], ["C", 0.3333, 0.0, 0.4876], ["C", 0.1667, 0.1667, 0.4876], ["C", 0.3333, 0.5, 0.4876], ["C", 0.5, 0.8333, 0.4876], ["C", 0.5, 0.3333, 0.4876], ["C", 0.6667, 0.6667, 0.4876], ["C", 0.8333, 0.0, 0.4876], ["C", 0.6667, 0.1667, 0.4876], ["C", 0.8333, 0.5, 0.4876], ["C", 0.0, 0.8333, 0.4876], ["C", 0.0, 0.3333, 0.4876], ["Si", 0.1667, 0.6667, 0.4452], ["Si", 0.3333, 0.0, 0.4452], ["Si", 0.1667, 0.1667, 0.4452], ["Si", 0.3333, 0.5, 0.4452], ["Si", 0.5, 0.8333, 0.4452], ["Si", 0.5, 0.3333, 0.4452], ["Si", 0.6667, 0.6667, 0.4452], ["Si", 0.8333, 0.0, 0.4452], ["Si", 0.6667, 0.1667, 0.4452], ["Si", 0.8333, 0.5, 0.4452], ["Si", 0.0, 0.8333, 0.4452], ["Si", 0.0, 0.3333, 0.4452], ["C", 1.0, 0.5, 0.4312], ["C", 0.1667, 0.8333, 0.4312], ["C", 0.0, 0.0, 0.4312], ["C", 0.1667, 0.3333, 0.4312], ["C", 0.3333, 0.6667, 0.4312], ["C", 0.3333, 0.1667, 0.4312], ["C", 0.5, 0.5, 0.4312], ["C", 0.6667, 0.8333, 0.4312], ["C", 0.5, 1.0, 0.4312], ["C", 0.6667, 0.3333, 0.4312], ["C", 0.8333, 0.6667, 0.4312], ["C", 0.8333, 0.1667, 0.4312], ["Si", 1.0, 0.5, 0.3888], ["Si", 0.1667, 0.8333, 0.3888], ["Si", 0.0, 0.0, 0.3888], ["Si", 0.1667, 0.3333, 0.3888], ["Si", 0.3333, 0.6667, 0.3888], ["Si", 0.3333, 0.1667, 0.3888], ["Si", 0.5, 0.5, 0.3888], ["Si", 0.6667, 0.8333, 0.3888], ["Si", 0.5, 1.0, 0.3888], ["Si", 0.6667, 0.3333, 0.3888], ["Si", 0.8333, 0.6667, 0.3888], ["Si", 0.8333, 0.1667, 0.3888], ["C", 0.1667, 0.6667, 0.3746], ["C", 0.3333, 0.0, 0.3746], ["C", 0.1667, 0.1667, 0.3746], ["C", 0.3333, 0.5, 0.3746], ["C", 0.5, 0.8333, 0.3746], ["C", 0.5, 0.3333, 0.3746], ["C", 0.6667, 0.6667, 0.3746], ["C", 0.8333, 0.0, 0.3746], ["C", 0.6667, 0.1667, 0.3746], ["C", 0.8333, 0.5, 0.3746], ["C", 0.0, 0.8333, 0.3746], ["C", 0.0, 0.3333, 0.3746], ["H", 0.1667, 0.6667, 0.3506], ["H", 0.3333, 0.0, 0.3506], ["H", 0.1667, 0.1667, 0.3506], ["H", 0.3333, 0.5, 0.3506], ["H", 0.5, 0.8333, 0.3506], ["H", 0.5, 0.3333, 0.3506], ["H", 0.6667, 0.6667, 0.3506], ["H", 0.8333, 0.0, 0.3506], ["H", 0.6667, 0.1667, 0.3506], ["H", 0.8333, 0.5, 0.3506], ["H", 0.0, 0.8333, 0.3506], ["H", 0.0, 0.3333, 0.3506], ["Si", 0.0057, 0.5035, 0.9975], ["Si", 0.1694, 0.8336, 0.9995], ["Si", 0.007, 0.0039, 0.9995], ["Si", 0.1753, 0.3389, 0.9992], ["Si", 0.3351, 0.668, 0.0025], ["Si", 0.3368, 0.168, 0.9989], ["Si", 0.5047, 0.5067, 0.9997], ["Si", 0.6697, 0.8352, 0.002], ["Si", 0.5019, 0.0017, 0.0024], ["Si", 0.6696, 0.3392, 0.9984], ["Si", 0.8351, 0.6723, 0.9992], ["Si", 0.835, 0.1707, 0.9988], ["C", 0.1685, 0.6673, 0.0141], ["C", 0.3354, 0.0014, 0.0141], ["C", 0.1716, 0.1704, 0.0138], ["C", 0.3374, 0.5036, 0.0147], ["C", 0.5028, 0.8355, 0.0156], ["C", 0.5027, 0.3369, 0.0131], ["C", 0.6701, 0.6704, 0.0148], ["C", 0.8372, 0.0036, 0.0131], ["C", 0.6687, 0.1708, 0.0135], ["C", 0.8375, 0.504, 0.0125], ["C", 0.0031, 0.8359, 0.0138], ["C", 0.0038, 0.3358, 0.0126], ["Si", 0.1661, 0.6662, 0.0565], ["Si", 0.3333, 0.0004, 0.0565], ["Si", 0.1676, 0.1674, 0.0561], ["Si", 0.3337, 0.5, 0.0568], ["Si", 0.5003, 0.8335, 0.0575], ["Si", 0.5004, 0.3338, 0.0559], ["Si", 0.6674, 0.6671, 0.0568], ["Si", 0.8345, 0.0009, 0.0562], ["Si", 0.6672, 0.168, 0.0563], ["Si", 0.8342, 0.5007, 0.0556], ["Si", 0.0004, 0.8336, 0.0561], ["Si", 0.0006, 0.3339, 0.0556], ["C", 0.1667, 0.5, 0.0705], ["C", 0.3333, 0.8333, 0.0705], ["C", 0.1667, 1.0, 0.0705], ["C", 0.3333, 0.3333, 0.0705], ["C", 0.5, 0.6667, 0.0705], ["C", 0.5, 0.1667, 0.0705], ["C", 0.6667, 0.5, 0.0705], ["C", 0.8333, 0.8333, 0.0705], ["C", 0.6667, 1.0, 0.0705], ["C", 0.8333, 0.3333, 0.0705], ["C", 0.0, 0.6667, 0.0705], ["C", 0.0, 0.1667, 0.0705], ["Si", 0.1667, 0.5, 0.1129], ["Si", 0.3333, 0.8333, 0.1129], ["Si", 0.1667, 1.0, 0.1129], ["Si", 0.3333, 0.3333, 0.1129], ["Si", 0.5, 0.6667, 0.1129], ["Si", 0.5, 0.1667, 0.1129], ["Si", 0.6667, 0.5, 0.1129], ["Si", 0.8333, 0.8333, 0.1129], ["Si", 0.6667, 1.0, 0.1129], ["Si", 0.8333, 0.3333, 0.1129], ["Si", 0.0, 0.6667, 0.1129], ["Si", 0.0, 0.1667, 0.1129], ["C", 0.1667, 0.6667, 0.1271], ["C", 0.3333, 0.0, 0.1271], ["C", 0.1667, 0.1667, 0.1271], ["C", 0.3333, 0.5, 0.1271], ["C", 0.5, 0.8333, 0.1271], ["C", 0.5, 0.3333, 0.1271], ["C", 0.6667, 0.6667, 0.1271], ["C", 0.8333, 0.0, 0.1271], ["C", 0.6667, 0.1667, 0.1271], ["C", 0.8333, 0.5, 0.1271], ["C", 0.0, 0.8333, 0.1271], ["C", 0.0, 0.3333, 0.1271], ["Si", 0.1667, 0.6667, 0.1694], ["Si", 0.3333, 0.0, 0.1694], ["Si", 0.1667, 0.1667, 0.1694], ["Si", 0.3333, 0.5, 0.1694], ["Si", 0.5, 0.8333, 0.1694], ["Si", 0.5, 0.3333, 0.1694], ["Si", 0.6667, 0.6667, 0.1694], ["Si", 0.8333, 0.0, 0.1694], ["Si", 0.6667, 0.1667, 0.1694], ["Si", 0.8333, 0.5, 0.1694], ["Si", 0.0, 0.8333, 0.1694], ["Si", 0.0, 0.3333, 0.1694], ["C", 1.0, 0.5, 0.1834], ["C", 0.1667, 0.8333, 0.1834], ["C", 0.0, 0.0, 0.1834], ["C", 0.1667, 0.3333, 0.1834], ["C", 0.3333, 0.6667, 0.1834], ["C", 0.3333, 0.1667, 0.1834], ["C", 0.5, 0.5, 0.1834], ["C", 0.6667, 0.8333, 0.1834], ["C", 0.5, 1.0, 0.1834], ["C", 0.6667, 0.3333, 0.1834], ["C", 0.8333, 0.6667, 0.1834], ["C", 0.8333, 0.1667, 0.1834], ["Si", 1.0, 0.5, 0.2259], ["Si", 0.1667, 0.8333, 0.2259], ["Si", 0.0, 0.0, 0.2259], ["Si", 0.1667, 0.3333, 0.2259], ["Si", 0.3333, 0.6667, 0.2259], ["Si", 0.3333, 0.1667, 0.2259], ["Si", 0.5, 0.5, 0.2259], ["Si", 0.6667, 0.8333, 0.2259], ["Si", 0.5, 1.0, 0.2259], ["Si", 0.6667, 0.3333, 0.2259], ["Si", 0.8333, 0.6667, 0.2259], ["Si", 0.8333, 0.1667, 0.2259], ["C", 0.1667, 0.6667, 0.24], ["C", 0.3333, 0.0, 0.24], ["C", 0.1667, 0.1667, 0.24], ["C", 0.3333, 0.5, 0.24], ["C", 0.5, 0.8333, 0.24], ["C", 0.5, 0.3333, 0.24], ["C", 0.6667, 0.6667, 0.24], ["C", 0.8333, 0.0, 0.24], ["C", 0.6667, 0.1667, 0.24], ["C", 0.8333, 0.5, 0.24], ["C", 0.0, 0.8333, 0.24], ["C", 0.0, 0.3333, 0.24], ["H", 0.1667, 0.6667, 0.264], ["H", 0.3333, 0.0, 0.264], ["H", 0.1667, 0.1667, 0.264], ["H", 0.3333, 0.5, 0.264], ["H", 0.5, 0.8333, 0.264], ["H", 0.5, 0.3333, 0.264], ["H", 0.6667, 0.6667, 0.264], ["H", 0.8333, 0.0, 0.264], ["H", 0.6667, 0.1667, 0.264], ["H", 0.8333, 0.5, 0.264], ["H", 0.0, 0.8333, 0.264], ["H", 0.0, 0.3333, 0.264], ["O", 0.1368, 0.6694, 0.8168], ["Y", 0.6744, 0.7281, 0.8264], ["Y", 0.8635, 0.5391, 0.9317], ["O", 0.3377, 0.1603, 0.9623], ["Y", 0.7189, 0.535, 0.6827], ["Si", 0.9633, 0.9699, 0.8074], ["O", 0.0185, 0.0117, 0.9629], ["Si", 0.0394, 0.7245, 0.7399], ["O", 0.1738, 0.8329, 0.9634], ["O", 0.5509, 0.9854, 0.7685], ["O", 0.7188, 0.2738, 0.8367], ["Y", 0.9325, 0.1136, 0.6866], ["O", 0.7816, 0.3507, 0.9027], ["O", 0.6732, 0.3415, 0.9613], ["O", 0.9223, 0.8171, 0.8237], ["O", 0.8271, 0.1632, 0.651], ["O", 0.5047, 0.9189, 0.8283], ["O", 0.3586, 0.4798, 0.8984], ["O", 0.3151, 0.4974, 0.7061], ["O", 0.3123, 0.1531, 0.6531], ["Y", 0.9026, 0.4048, 0.7432], ["O", 0.5093, 0.522, 0.9637], ["O", 0.3616, 0.1087, 0.7904], ["Y", 0.0582, 0.7548, 0.8617], ["O", 0.0767, 0.6142, 0.722], ["O", 0.1538, 0.3249, 0.6548], ["O", 0.7206, 0.2981, 0.7765], ["Y", 0.4177, 0.3556, 0.931], ["O", 0.864, 0.6962, 0.6521], ["Si", 0.8035, 0.0022, 0.8818], ["O", 0.122, 0.0982, 0.7068], ["O", 0.824, 0.6792, 0.9627], ["Si", 0.2927, 0.1091, 0.824], ["O", 0.1412, 0.4309, 0.8376], ["O", 0.07, 0.3781, 0.9026], ["O", 0.4916, 0.8218, 0.9165], ["O", 0.1322, 0.0969, 0.8156], ["O", 0.3817, 0.2965, 0.7385], ["Y", 0.6504, 0.1666, 0.9298], ["Y", 0.6638, 0.1854, 0.6764], ["Y", 0.016, 0.1942, 0.9343], ["O", 0.9605, 0.7703, 0.9063], ["O", 0.7037, 0.3624, 0.7143], ["Y", 0.1879, 0.0805, 0.7524], ["O", 0.0013, 0.4206, 0.7885], ["O", 0.3225, 0.6529, 0.652], ["O", 0.1939, 0.3515, 0.9627], ["O", 0.1833, 0.8213, 0.6498], ["O", 0.6454, 0.8292, 0.9642], ["O", 0.9884, 0.0079, 0.65], ["Y", 0.1331, 0.51, 0.6828], ["O", 0.91, 0.6239, 0.7635], ["O", 0.9514, 0.1319, 0.8663], ["Y", 0.7324, 0.7422, 0.9216], ["O", 0.6745, 0.8408, 0.6523], ["O", 0.4739, 0.1371, 0.8992], ["Y", 0.2461, 0.5836, 0.918], ["O", 0.5395, 0.0583, 0.7162], ["Y", 0.4228, 0.5594, 0.7503], ["Y", 0.5045, 0.7009, 0.6814], ["O", 0.662, 0.3533, 0.6507], ["Si", 0.5749, 0.9458, 0.734], ["Y", 0.3155, 0.3074, 0.6861], ["Si", 0.1474, 0.5231, 0.808], ["Y", 0.7807, 0.7957, 0.7439], ["O", 0.9594, 0.7817, 0.7161], ["Y", 0.2058, 0.3028, 0.8691], ["O", 0.3545, 0.6885, 0.9647], ["O", 0.6457, 0.5106, 0.9075], ["Y", 0.6162, 0.3665, 0.8685], ["O", 0.2653, 0.9577, 0.8392], ["O", 0.2293, 0.7528, 0.8894], ["O", 0.1833, 0.8653, 0.754], ["O", 0.5065, 0.9799, 0.9645], ["O", 0.6208, 0.6937, 0.7774], ["O", 0.9596, 0.3057, 0.7079], ["O", 0.9725, 0.9619, 0.7707], ["Y", 0.5396, 0.2201, 0.7487], ["O", 0.0165, 0.5131, 0.9608], ["Y", 0.1536, 0.9685, 0.9315], ["Y", 0.831, 0.4976, 0.8092], ["O", 0.8278, 0.171, 0.9621], ["Y", 0.0794, 0.9024, 0.6743], ["Y", 0.6948, 0.1023, 0.8077], ["O", 0.5064, 0.0081, 0.6517], ["Y", 0.4436, 0.9398, 0.8753], ["O", 0.1932, 0.1746, 0.9093], ["O", 0.3721, 0.248, 0.8454], ["O", 0.7387, 0.9752, 0.7239], ["O", 0.6588, 0.5232, 0.8304], ["O", 0.6965, 0.0718, 0.8831], ["O", 0.7196, 0.8334, 0.8706], ["Si", 0.5012, 0.8317, 0.952], ["O", 0.506, 0.5014, 0.6553], ["O", 0.4669, 0.7755, 0.7278], ["O", 0.8257, 0.9935, 0.8122], ["O", 0.6249, 0.6286, 0.7137], ["Y", 0.3293, 0.8529, 0.7959], ["O", 0.9803, 0.4926, 0.6508], ["Y", 0.91, 0.3308, 0.8674], ["O", 0.9081, 0.5342, 0.8559], ["O", 0.8429, 0.9828, 0.916], ["O", 0.2954, 0.5937, 0.7871]]}, "structure_after_r2scan": {"lattice_angstrom": [[9.228, 5.328, 0.0], [-9.228, 5.328, 0.0], [0.0, 0.0, 44.586]], "sites_fractional": [["Si", 0.9935, 0.4977, 0.6145], ["Si", 0.1719, 0.83, 0.6136], ["Si", 0.9966, 0.0007, 0.613], ["Si", 0.1618, 0.329, 0.6162], ["Si", 0.3278, 0.6625, 0.6153], ["Si", 0.3288, 0.161, 0.6157], ["Si", 0.4991, 0.4976, 0.6165], ["Si", 0.6664, 0.8342, 0.6163], ["Si", 0.4982, 0.9989, 0.6155], ["Si", 0.664, 0.3359, 0.6135], ["Si", 0.8379, 0.6715, 0.6148], ["Si", 0.831, 0.1651, 0.6137], ["C", 0.1636, 0.6614, 0.6], ["C", 0.3339, 0.9996, 0.6003], ["C", 0.1651, 0.1664, 0.6008], ["C", 0.3316, 0.4965, 0.6023], ["C", 0.4974, 0.8306, 0.6018], ["C", 0.4951, 0.3311, 0.6013], ["C", 0.6661, 0.666, 0.6022], ["C", 0.8296, 0.9983, 0.6], ["C", 0.6655, 0.168, 0.6007], ["C", 0.8308, 0.5019, 0.6001], ["C", 0.0034, 0.8356, 0.6006], ["C", 0.9985, 0.3321, 0.601], ["Si", 0.1663, 0.6655, 0.5581], ["Si", 0.3336, 0.0002, 0.5583], ["Si", 0.1667, 0.167, 0.5584], ["Si", 0.333, 0.499, 0.559], ["Si", 0.4993, 0.8326, 0.5589], ["Si", 0.4986, 0.3329, 0.5586], ["Si", 0.6661, 0.6662, 0.5589], ["Si", 0.8322, 0.9994, 0.558], ["Si", 0.6663, 0.1669, 0.5583], ["Si", 0.8329, 0.5005, 0.558], ["Si", 0.0008, 0.8337, 0.5582], ["Si", 0.0002, 0.3332, 0.5584], ["C", 0.1667, 0.5, 0.5442], ["C", 0.3333, 0.8333, 0.5442], ["C", 0.1667, 1.0, 0.5442], ["C", 0.3333, 0.3333, 0.5442], ["C", 0.5, 0.6667, 0.5442], ["C", 0.5, 0.1667, 0.5442], ["C", 0.6667, 0.5, 0.5442], ["C", 0.8333, 0.8333, 0.5442], ["C", 0.6667, 1.0, 0.5442], ["C", 0.8333, 0.3333, 0.5442], ["C", 0.0, 0.6667, 0.5442], ["C", 0.0, 0.1667, 0.5442], ["Si", 0.1667, 0.5, 0.5017], ["Si", 0.3333, 0.8333, 0.5017], ["Si", 0.1667, 1.0, 0.5017], ["Si", 0.3333, 0.3333, 0.5017], ["Si", 0.5, 0.6667, 0.5017], ["Si", 0.5, 0.1667, 0.5017], ["Si", 0.6667, 0.5, 0.5017], ["Si", 0.8333, 0.8333, 0.5017], ["Si", 0.6667, 1.0, 0.5017], ["Si", 0.8333, 0.3333, 0.5017], ["Si", 0.0, 0.6667, 0.5017], ["Si", 0.0, 0.1667, 0.5017], ["C", 0.1667, 0.6667, 0.4876], ["C", 0.3333, 0.0, 0.4876], ["C", 0.1667, 0.1667, 0.4876], ["C", 0.3333, 0.5, 0.4876], ["C", 0.5, 0.8333, 0.4876], ["C", 0.5, 0.3333, 0.4876], ["C", 0.6667, 0.6667, 0.4876], ["C", 0.8333, 0.0, 0.4876], ["C", 0.6667, 0.1667, 0.4876], ["C", 0.8333, 0.5, 0.4876], ["C", 0.0, 0.8333, 0.4876], ["C", 0.0, 0.3333, 0.4876], ["Si", 0.1667, 0.6667, 0.4452], ["Si", 0.3333, 0.0, 0.4452], ["Si", 0.1667, 0.1667, 0.4452], ["Si", 0.3333, 0.5, 0.4452], ["Si", 0.5, 0.8333, 0.4452], ["Si", 0.5, 0.3333, 0.4452], ["Si", 0.6667, 0.6667, 0.4452], ["Si", 0.8333, 0.0, 0.4452], ["Si", 0.6667, 0.1667, 0.4452], ["Si", 0.8333, 0.5, 0.4452], ["Si", 0.0, 0.8333, 0.4452], ["Si", 0.0, 0.3333, 0.4452], ["C", 1.0, 0.5, 0.4312], ["C", 0.1667, 0.8333, 0.4312], ["C", 0.0, 0.0, 0.4312], ["C", 0.1667, 0.3333, 0.4312], ["C", 0.3333, 0.6667, 0.4312], ["C", 0.3333, 0.1667, 0.4312], ["C", 0.5, 0.5, 0.4312], ["C", 0.6667, 0.8333, 0.4312], ["C", 0.5, 1.0, 0.4312], ["C", 0.6667, 0.3333, 0.4312], ["C", 0.8333, 0.6667, 0.4312], ["C", 0.8333, 0.1667, 0.4312], ["Si", 1.0, 0.5, 0.3888], ["Si", 0.1667, 0.8333, 0.3888], ["Si", 0.0, 0.0, 0.3888], ["Si", 0.1667, 0.3333, 0.3888], ["Si", 0.3333, 0.6667, 0.3888], ["Si", 0.3333, 0.1667, 0.3888], ["Si", 0.5, 0.5, 0.3888], ["Si", 0.6667, 0.8333, 0.3888], ["Si", 0.5, 1.0, 0.3888], ["Si", 0.6667, 0.3333, 0.3888], ["Si", 0.8333, 0.6667, 0.3888], ["Si", 0.8333, 0.1667, 0.3888], ["C", 0.1667, 0.6667, 0.3746], ["C", 0.3333, 0.0, 0.3746], ["C", 0.1667, 0.1667, 0.3746], ["C", 0.3333, 0.5, 0.3746], ["C", 0.5, 0.8333, 0.3746], ["C", 0.5, 0.3333, 0.3746], ["C", 0.6667, 0.6667, 0.3746], ["C", 0.8333, 0.0, 0.3746], ["C", 0.6667, 0.1667, 0.3746], ["C", 0.8333, 0.5, 0.3746], ["C", 0.0, 0.8333, 0.3746], ["C", 0.0, 0.3333, 0.3746], ["H", 0.1667, 0.6667, 0.3506], ["H", 0.3333, 0.0, 0.3506], ["H", 0.1667, 0.1667, 0.3506], ["H", 0.3333, 0.5, 0.3506], ["H", 0.5, 0.8333, 0.3506], ["H", 0.5, 0.3333, 0.3506], ["H", 0.6667, 0.6667, 0.3506], ["H", 0.8333, 0.0, 0.3506], ["H", 0.6667, 0.1667, 0.3506], ["H", 0.8333, 0.5, 0.3506], ["H", 0.0, 0.8333, 0.3506], ["H", 0.0, 0.3333, 0.3506], ["Si", 0.0041, 0.5016, 0.9975], ["Si", 0.1676, 0.8318, 0.9995], ["Si", 0.0045, 0.0013, 0.9999], ["Si", 0.1733, 0.3367, 0.9991], ["Si", 0.3326, 0.6657, 0.0028], ["Si", 0.3345, 0.1652, 0.9988], ["Si", 0.5027, 0.5049, 0.9995], ["Si", 0.6675, 0.8329, 0.0019], ["Si", 0.4995, 0.9987, 0.0023], ["Si", 0.6673, 0.3362, 0.9985], ["Si", 0.833, 0.6701, 0.9992], ["Si", 0.8322, 0.1676, 0.9987], ["C", 0.1666, 0.6658, 0.0141], ["C", 0.334, 0.9995, 0.014], ["C", 0.1699, 0.1686, 0.0138], ["C", 0.3354, 0.5015, 0.0146], ["C", 0.5009, 0.8332, 0.0155], ["C", 0.5008, 0.3349, 0.0129], ["C", 0.6683, 0.6685, 0.0146], ["C", 0.8348, 0.0014, 0.0131], ["C", 0.6665, 0.1681, 0.0134], ["C", 0.8358, 0.502, 0.0123], ["C", 0.0012, 0.8336, 0.0138], ["C", 0.0019, 0.3337, 0.0124], ["Si", 0.1658, 0.6659, 0.0564], ["Si", 0.3331, 0.0001, 0.0564], ["Si", 0.1674, 0.1671, 0.0561], ["Si", 0.3333, 0.4996, 0.0567], ["Si", 0.5, 0.8331, 0.0574], ["Si", 0.5, 0.3335, 0.0558], ["Si", 0.6671, 0.6667, 0.0567], ["Si", 0.8339, 0.0004, 0.0562], ["Si", 0.6667, 0.1674, 0.0562], ["Si", 0.8339, 0.5004, 0.0555], ["Si", 0.0001, 0.8332, 0.0561], ["Si", 0.0003, 0.3334, 0.0555], ["C", 0.1667, 0.5, 0.0705], ["C", 0.3333, 0.8333, 0.0705], ["C", 0.1667, 1.0, 0.0705], ["C", 0.3333, 0.3333, 0.0705], ["C", 0.5, 0.6667, 0.0705], ["C", 0.5, 0.1667, 0.0705], ["C", 0.6667, 0.5, 0.0705], ["C", 0.8333, 0.8333, 0.0705], ["C", 0.6667, 1.0, 0.0705], ["C", 0.8333, 0.3333, 0.0705], ["C", 0.0, 0.6667, 0.0705], ["C", 0.0, 0.1667, 0.0705], ["Si", 0.1667, 0.5, 0.1129], ["Si", 0.3333, 0.8333, 0.1129], ["Si", 0.1667, 1.0, 0.1129], ["Si", 0.3333, 0.3333, 0.1129], ["Si", 0.5, 0.6667, 0.1129], ["Si", 0.5, 0.1667, 0.1129], ["Si", 0.6667, 0.5, 0.1129], ["Si", 0.8333, 0.8333, 0.1129], ["Si", 0.6667, 1.0, 0.1129], ["Si", 0.8333, 0.3333, 0.1129], ["Si", 0.0, 0.6667, 0.1129], ["Si", 0.0, 0.1667, 0.1129], ["C", 0.1667, 0.6667, 0.1271], ["C", 0.3333, 0.0, 0.1271], ["C", 0.1667, 0.1667, 0.1271], ["C", 0.3333, 0.5, 0.1271], ["C", 0.5, 0.8333, 0.1271], ["C", 0.5, 0.3333, 0.1271], ["C", 0.6667, 0.6667, 0.1271], ["C", 0.8333, 0.0, 0.1271], ["C", 0.6667, 0.1667, 0.1271], ["C", 0.8333, 0.5, 0.1271], ["C", 0.0, 0.8333, 0.1271], ["C", 0.0, 0.3333, 0.1271], ["Si", 0.1667, 0.6667, 0.1694], ["Si", 0.3333, 0.0, 0.1694], ["Si", 0.1667, 0.1667, 0.1694], ["Si", 0.3333, 0.5, 0.1694], ["Si", 0.5, 0.8333, 0.1694], ["Si", 0.5, 0.3333, 0.1694], ["Si", 0.6667, 0.6667, 0.1694], ["Si", 0.8333, 0.0, 0.1694], ["Si", 0.6667, 0.1667, 0.1694], ["Si", 0.8333, 0.5, 0.1694], ["Si", 0.0, 0.8333, 0.1694], ["Si", 0.0, 0.3333, 0.1694], ["C", 1.0, 0.5, 0.1834], ["C", 0.1667, 0.8333, 0.1834], ["C", 0.0, 0.0, 0.1834], ["C", 0.1667, 0.3333, 0.1834], ["C", 0.3333, 0.6667, 0.1834], ["C", 0.3333, 0.1667, 0.1834], ["C", 0.5, 0.5, 0.1834], ["C", 0.6667, 0.8333, 0.1834], ["C", 0.5, 1.0, 0.1834], ["C", 0.6667, 0.3333, 0.1834], ["C", 0.8333, 0.6667, 0.1834], ["C", 0.8333, 0.1667, 0.1834], ["Si", 1.0, 0.5, 0.2259], ["Si", 0.1667, 0.8333, 0.2259], ["Si", 0.0, 0.0, 0.2259], ["Si", 0.1667, 0.3333, 0.2259], ["Si", 0.3333, 0.6667, 0.2259], ["Si", 0.3333, 0.1667, 0.2259], ["Si", 0.5, 0.5, 0.2259], ["Si", 0.6667, 0.8333, 0.2259], ["Si", 0.5, 1.0, 0.2259], ["Si", 0.6667, 0.3333, 0.2259], ["Si", 0.8333, 0.6667, 0.2259], ["Si", 0.8333, 0.1667, 0.2259], ["C", 0.1667, 0.6667, 0.24], ["C", 0.3333, 0.0, 0.24], ["C", 0.1667, 0.1667, 0.24], ["C", 0.3333, 0.5, 0.24], ["C", 0.5, 0.8333, 0.24], ["C", 0.5, 0.3333, 0.24], ["C", 0.6667, 0.6667, 0.24], ["C", 0.8333, 0.0, 0.24], ["C", 0.6667, 0.1667, 0.24], ["C", 0.8333, 0.5, 0.24], ["C", 0.0, 0.8333, 0.24], ["C", 0.0, 0.3333, 0.24], ["H", 0.1667, 0.6667, 0.264], ["H", 0.3333, 0.0, 0.264], ["H", 0.1667, 0.1667, 0.264], ["H", 0.3333, 0.5, 0.264], ["H", 0.5, 0.8333, 0.264], ["H", 0.5, 0.3333, 0.264], ["H", 0.6667, 0.6667, 0.264], ["H", 0.8333, 0.0, 0.264], ["H", 0.6667, 0.1667, 0.264], ["H", 0.8333, 0.5, 0.264], ["H", 0.0, 0.8333, 0.264], ["H", 0.0, 0.3333, 0.264], ["O", 0.1302, 0.6571, 0.8163], ["Y", 0.6624, 0.7104, 0.8268], ["Y", 0.8556, 0.5296, 0.932], ["O", 0.3335, 0.1558, 0.9621], ["Y", 0.712, 0.5256, 0.6824], ["Si", 0.9508, 0.9517, 0.8072], ["O", 0.0138, 0.0071, 0.9633], ["Si", 0.0259, 0.705, 0.7397], ["O", 0.1708, 0.8302, 0.9634], ["O", 0.5395, 0.966, 0.7686], ["O", 0.7053, 0.2566, 0.8369], ["Y", 0.9147, 0.0894, 0.6864], ["O", 0.7727, 0.3427, 0.9023], ["O", 0.6705, 0.3364, 0.9613], ["O", 0.9114, 0.8013, 0.8242], ["O", 0.8268, 0.1591, 0.6508], ["O", 0.4937, 0.9053, 0.8285], ["O", 0.3468, 0.4705, 0.8984], ["O", 0.3042, 0.4828, 0.7061], ["O", 0.3158, 0.1539, 0.6525], ["Y", 0.8894, 0.3855, 0.7434], ["O", 0.5065, 0.5195, 0.9634], ["O", 0.3494, 0.0898, 0.7903], ["Y", 0.0498, 0.7394, 0.8612], ["O", 0.0632, 0.5931, 0.7224], ["O", 0.1523, 0.3208, 0.6542], ["O", 0.7062, 0.2781, 0.7764], ["Y", 0.4056, 0.3501, 0.9317], ["O", 0.857, 0.6885, 0.6519], ["Si", 0.7982, 0.9904, 0.8818], ["O", 0.1086, 0.0807, 0.7068], ["O", 0.8208, 0.6746, 0.9625], ["Si", 0.2802, 0.0935, 0.8236], ["O", 0.1315, 0.4185, 0.8378], ["O", 0.0585, 0.3652, 0.9028], ["O", 0.4856, 0.8118, 0.9165], ["O", 0.1203, 0.081, 0.8145], ["O", 0.3682, 0.2768, 0.7379], ["Y", 0.6429, 0.1608, 0.9299], ["Y", 0.664, 0.1801, 0.6766], ["Y", 0.009, 0.1855, 0.9349], ["O", 0.9511, 0.7535, 0.906], ["O", 0.6935, 0.3512, 0.7146], ["Y", 0.1743, 0.0636, 0.7525], ["O", 0.9859, 0.4036, 0.7894], ["O", 0.3158, 0.6459, 0.6523], ["O", 0.1908, 0.3467, 0.9623], ["O", 0.1833, 0.8222, 0.6497], ["O", 0.6413, 0.8249, 0.964], ["O", 0.9878, 0.0014, 0.6499], ["Y", 0.1228, 0.4931, 0.6825], ["O", 0.8964, 0.6068, 0.7635], ["O", 0.9418, 0.1185, 0.8648], ["Y", 0.7218, 0.7293, 0.922], ["O", 0.6708, 0.8368, 0.6532], ["O", 0.4688, 0.1252, 0.898], ["Y", 0.2336, 0.5718, 0.9188], ["O", 0.5394, 0.0456, 0.7161], ["Y", 0.4108, 0.5419, 0.75], ["Y", 0.4962, 0.6878, 0.6812], ["O", 0.6612, 0.347, 0.6506], ["Si", 0.5675, 0.9291, 0.7343], ["Y", 0.3028, 0.2925, 0.6858], ["Si", 0.1356, 0.508, 0.8079], ["Y", 0.7677, 0.7712, 0.7448], ["O", 0.9421, 0.757, 0.7156], ["Y", 0.1958, 0.2922, 0.869], ["O", 0.3497, 0.6834, 0.9649], ["O", 0.6338, 0.4979, 0.9077], ["Y", 0.6033, 0.3492, 0.8689], ["O", 0.2534, 0.9438, 0.8394], ["O", 0.2212, 0.7382, 0.8892], ["O", 0.1705, 0.8485, 0.7528], ["O", 0.5022, 0.9743, 0.9642], ["O", 0.6082, 0.6697, 0.7782], ["O", 0.9407, 0.2849, 0.707], ["O", 0.9594, 0.94, 0.7706], ["Y", 0.5283, 0.2038, 0.7478], ["O", 0.0139, 0.509, 0.9606], ["Y", 0.1402, 0.9574, 0.9315], ["Y", 0.8149, 0.4774, 0.809], ["O", 0.8222, 0.1646, 0.9619], ["Y", 0.0652, 0.8836, 0.6744], ["Y", 0.6838, 0.0856, 0.8077], ["O", 0.5067, 0.0077, 0.6516], ["Y", 0.4373, 0.9257, 0.8756], ["O", 0.1849, 0.1661, 0.9094], ["O", 0.3591, 0.2341, 0.8449], ["O", 0.7304, 0.9538, 0.7252], ["O", 0.6471, 0.5062, 0.8312], ["O", 0.6933, 0.0622, 0.8852], ["O", 0.7065, 0.8218, 0.8706], ["Si", 0.4957, 0.8252, 0.9519], ["O", 0.503, 0.4968, 0.6549], ["O", 0.4568, 0.76, 0.7275], ["O", 0.8127, 0.9746, 0.8115], ["O", 0.6116, 0.6105, 0.7139], ["Y", 0.3186, 0.84, 0.7958], ["O", 0.9785, 0.4913, 0.6507], ["Y", 0.8998, 0.3172, 0.8672], ["O", 0.902, 0.519, 0.8545], ["O", 0.8471, 0.9699, 0.9152], ["O", 0.2805, 0.5715, 0.7865]]}, "definitions": "The barrier for holes is the channel's valence edge less the insulator's, and that for electrons is the insulator's conduction edge less the channel's. By our own rule, the glass's valence edge passes over one filled level for every 20 anions, which in oxides usually puts it 0.2 to 0.7 eV under the highest, and with nitrogen can put it further. Its conduction edge passes over up to as many empty levels that are spread over fewer than ten atoms.", "run_times": ["r²SCAN and HSE06 on the channel's crystal (8 atoms): 8 s on 16 vCPUs (Intel Xeon).", "melt, quench and vibrations of the glass with PET-MAD, 6 runs (104 atoms): 2,905 to 3,006 s each on 4 vCPUs (AMD EPYC).", "r²SCAN relaxation of the glass in the DFT code, 6 runs (104 atoms): 149 to 583 s each on 16 vCPUs (AMD EPYC, Intel Xeon).", "levels of the glass in the DFT code, once with HSE06 and twice with dielectric-dependent PBE0, 6 runs (104 atoms): 224 to 432 s each on 16 vCPUs (AMD EPYC, Intel Xeon).", "melt and quench of the insulator on the channel with PET-MAD, 10 runs (271 atoms): 618 to 1,566 s each on 16 vCPUs (AMD EPYC, Intel Xeon).", "r²SCAN relaxation of the stack in the DFT code, 10 runs (367 atoms): 210 to 615 s each on 16 vCPUs (AMD EPYC, Intel Xeon)."]}